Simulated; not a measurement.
{"series": "infrared bands: on several surfaces: TiCl₄ binds at X–H and loses Cl as HCl", "what_changes": "the surface", "about": "These values are gathered from the members' own records, and the series may have further members that aren't given here. A pair of members is compared in the methods that have both. The methods disagree on it if two put it in opposite orders, each by more than any stated margin, and it's otherwise too close to tell if one is within that margin. Signs are counted likewise. A percentage is null where the mean size is within the margin. Agreement between methods doesn't show that they're right.", "quantities": [{"quantity": "the harmonic wavenumber of the highest heavy-atom stretch of O on A and M, after the step, in cm⁻¹", "methods_and_checks": ["Plane-wave PAW DFT on slabs in VASP 6.6.1, with each method's force constants at its own minimum, for the atoms around the named group alone. In the quantity's name, M stands for an added group's central atom, A for one of the face's own atoms other than C, N, O or a chalcogen, and Hal for a halogen. A mean is over r²SCAN+rVV10's modes of that motion, by our code's assignment, whatever their phase or intensity, so neither it nor a highest mode need be where a member's band peaks. The other methods' modes are matched to those. Anharmonicity, which these values lack, lowers a stretch of H by about 4%, or more if it's hydrogen-bonded. Against 27 measured bands of groups on oxides and nitrides, mostly as powders or films, r²SCAN+rVV10's wavenumbers (with anharmonicity for stretches of H, and otherwise harmonic) are a median 1.5% off, or 27 cm⁻¹, with 11 too high. 25 are within 6%, and the worst is 9% off. Of 24 differences of 20 cm⁻¹ or more between like bands, 19 have the right sign, and their median error is 60%. 2 more measured bands couldn't be matched with a calculated one. 1 hadn't finished, and couldn't turn the verdict. That missed our marks, which were a median of 2.5%, nine in ten within 6%, four signs in five, and differences to 50%."], "members": [{"member": "amorphous InGaZnO₄ with 6.9 OH per nm²", "note": "Here it's the highest heavy-atom stretch of O on Ga and Ti.", "r²SCAN+rVV10": 867.0, "rev-vdW-DF2": 837.0, "PBEsol": 852.0}, {"member": "hydroxylated monoclinic HfO₂(-111), with 2.3 terminal OH and 2.3 bridging OH per nm²", "note": "Here it's the highest heavy-atom stretch of O on Hf and Ti.", "r²SCAN+rVV10": 826.0}]}]}